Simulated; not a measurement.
{"series": "recombinative desorption, as the site changes (reaction: H* + H* → H₂(g); crystal: GaSb; face: (110); cover of the other sites: none)", "what_changes": "the site", "about": "These values are gathered from the members' own records, and the series may have further members that aren't given here. A pair of members is compared in the methods that have both. The methods disagree on it if two put it in opposite orders, each by more than any stated margin, and it's otherwise too close to tell if one is within that margin. Signs are counted likewise. A percentage is null where the mean size is within the margin. Agreement between methods doesn't show that they're right.", "quantities": [{"quantity": "the barrier from the lowest earlier minimum on the surface to the saddle, in eV", "methods_and_checks": ["Plane-wave PAW DFT on slabs in the DFT code, with no zero-point terms. A learned potential proposed the structures, r²SCAN+rVV10 converged them, and any other method is a single point on those. This sort of step missed our check against measurements. Against 6 measured barriers to the desorption of H₂ from Si, Ge and diamond, and of HCl and HBr from Ge, with zero-point terms added and the lowest of our mechanisms for each, r²SCAN+rVV10 was off by 0.33 eV on average (15% of their mean size), and too high in 4. On the same structures the error was 0.34 eV (15%) in HSE06-D3(BJ), 0.43 eV (19%) in rev-vdW-DF2, 0.49 eV (21%) in RPBE. Of 8 differences over 0.3 eV between those cases, r²SCAN+rVV10 had the right sign in 8, and was off by 0.63 eV (39%) on average. Most of the references rest on desorption peaks with an assumed prefactor, and are uncertain by about 15%. The largest misses, on diamond, are each for one mechanism. RPBE has no dispersion term, so can put a state that dispersion binds, as it does a large adsorbed molecule, far too high. The methods' agreement is therefore also counted without it."], "members": [{"member": "at two bonded surface atoms (Ga–H and Sb–H)", "r²SCAN+rVV10": 1.13, "HSE06-D3(BJ)": 1.22, "rev-vdW-DF2": 1.04, "RPBE": 1.05, "ωB97M-V": 1.41}, {"member": "at two top atoms that face each other across a trough (Ga–H and Sb–H)", "r²SCAN+rVV10": 0.65, "HSE06-D3(BJ)": 0.72, "rev-vdW-DF2": 0.51, "RPBE": 0.54, "ωB97M-V": 1.04}], "agreement": {"margin": 0.03, "all methods but RPBE": {"on_each_member's_sign": {"agree": 2, "disagree": 0}, "on_each_pair's_order": {"agree": 1, "disagree": 0}}, "all methods": {"on_each_member's_sign": {"agree": 2, "disagree": 0}, "on_each_pair's_order": {"agree": 1, "disagree": 0}}, "HSE06-D3(BJ) against r²SCAN+rVV10": {"on_each_member's_sign": {"agree": 2, "disagree": 0}, "on_each_pair's_order": {"agree": 1, "disagree": 0}, "mean_difference": 0.08, "mean_absolute_difference_as_percent_of_the_mean_size": 9.0, "mean_absolute_difference_in_changes_between_members_as_percent_of_their_mean_size": 4.2}, "rev-vdW-DF2 against r²SCAN+rVV10": {"on_each_member's_sign": {"agree": 2, "disagree": 0}, "on_each_pair's_order": {"agree": 1, "disagree": 0}, "mean_difference": -0.115, "mean_absolute_difference_as_percent_of_the_mean_size": 12.9, "mean_absolute_difference_in_changes_between_members_as_percent_of_their_mean_size": 10.4}, "ωB97M-V against r²SCAN+rVV10": {"on_each_member's_sign": {"agree": 2, "disagree": 0}, "on_each_pair's_order": {"agree": 1, "disagree": 0}, "mean_difference": 0.335, "mean_absolute_difference_as_percent_of_the_mean_size": 37.6, "mean_absolute_difference_in_changes_between_members_as_percent_of_their_mean_size": 22.9}, "RPBE against r²SCAN+rVV10": {"on_each_member's_sign": {"agree": 2, "disagree": 0}, "on_each_pair's_order": {"agree": 1, "disagree": 0}, "mean_difference": -0.095, "mean_absolute_difference_as_percent_of_the_mean_size": 10.7, "mean_absolute_difference_in_changes_between_members_as_percent_of_their_mean_size": 6.3}}}, {"quantity": "the largest rise on the whole way from the reactants to the products, any desorption included, in eV", "methods_and_checks": ["Plane-wave PAW DFT on slabs in the DFT code, with no zero-point terms. A learned potential proposed the structures, r²SCAN+rVV10 converged them, and any other method is a single point on those. This sort of step missed our check against measurements. Against 6 measured barriers to the desorption of H₂ from Si, Ge and diamond, and of HCl and HBr from Ge, with zero-point terms added and the lowest of our mechanisms for each, r²SCAN+rVV10 was off by 0.33 eV on average (15% of their mean size), and too high in 4. On the same structures the error was 0.34 eV (15%) in HSE06-D3(BJ), 0.43 eV (19%) in rev-vdW-DF2, 0.49 eV (21%) in RPBE. Of 8 differences over 0.3 eV between those cases, r²SCAN+rVV10 had the right sign in 8, and was off by 0.63 eV (39%) on average. Most of the references rest on desorption peaks with an assumed prefactor, and are uncertain by about 15%. The largest misses, on diamond, are each for one mechanism. RPBE has no dispersion term, so can put a state that dispersion binds, as it does a large adsorbed molecule, far too high. The methods' agreement is therefore also counted without it."], "members": [{"member": "at two bonded surface atoms (Ga–H and Sb–H)", "r²SCAN+rVV10": 1.13, "HSE06-D3(BJ)": 1.22, "rev-vdW-DF2": 1.04, "RPBE": 1.05, "ωB97M-V": 1.41}, {"member": "at two top atoms that face each other across a trough (Ga–H and Sb–H)", "r²SCAN+rVV10": 0.65, "HSE06-D3(BJ)": 0.72, "rev-vdW-DF2": 0.51, "RPBE": 0.54, "ωB97M-V": 1.04}], "agreement": {"margin": 0.03, "all methods but RPBE": {"on_each_member's_sign": {"agree": 2, "disagree": 0}, "on_each_pair's_order": {"agree": 1, "disagree": 0}}, "all methods": {"on_each_member's_sign": {"agree": 2, "disagree": 0}, "on_each_pair's_order": {"agree": 1, "disagree": 0}}, "HSE06-D3(BJ) against r²SCAN+rVV10": {"on_each_member's_sign": {"agree": 2, "disagree": 0}, "on_each_pair's_order": {"agree": 1, "disagree": 0}, "mean_difference": 0.08, "mean_absolute_difference_as_percent_of_the_mean_size": 9.0, "mean_absolute_difference_in_changes_between_members_as_percent_of_their_mean_size": 4.2}, "rev-vdW-DF2 against r²SCAN+rVV10": {"on_each_member's_sign": {"agree": 2, "disagree": 0}, "on_each_pair's_order": {"agree": 1, "disagree": 0}, "mean_difference": -0.115, "mean_absolute_difference_as_percent_of_the_mean_size": 12.9, "mean_absolute_difference_in_changes_between_members_as_percent_of_their_mean_size": 10.4}, "ωB97M-V against r²SCAN+rVV10": {"on_each_member's_sign": {"agree": 2, "disagree": 0}, "on_each_pair's_order": {"agree": 1, "disagree": 0}, "mean_difference": 0.335, "mean_absolute_difference_as_percent_of_the_mean_size": 37.6, "mean_absolute_difference_in_changes_between_members_as_percent_of_their_mean_size": 22.9}, "RPBE against r²SCAN+rVV10": {"on_each_member's_sign": {"agree": 2, "disagree": 0}, "on_each_pair's_order": {"agree": 1, "disagree": 0}, "mean_difference": -0.095, "mean_absolute_difference_as_percent_of_the_mean_size": 10.7, "mean_absolute_difference_in_changes_between_members_as_percent_of_their_mean_size": 6.3}}}, {"quantity": "the reaction energy, in eV", "methods_and_checks": ["Plane-wave PAW DFT on slabs in the DFT code, with no zero-point terms. A learned potential proposed the structures, r²SCAN+rVV10 converged them, and any other method is a single point on those. This sort of step missed our check against measurements. Against 6 measured barriers to the desorption of H₂ from Si, Ge and diamond, and of HCl and HBr from Ge, with zero-point terms added and the lowest of our mechanisms for each, r²SCAN+rVV10 was off by 0.33 eV on average (15% of their mean size), and too high in 4. On the same structures the error was 0.34 eV (15%) in HSE06-D3(BJ), 0.43 eV (19%) in rev-vdW-DF2, 0.49 eV (21%) in RPBE. Of 8 differences over 0.3 eV between those cases, r²SCAN+rVV10 had the right sign in 8, and was off by 0.63 eV (39%) on average. Most of the references rest on desorption peaks with an assumed prefactor, and are uncertain by about 15%. The largest misses, on diamond, are each for one mechanism. RPBE has no dispersion term, so can put a state that dispersion binds, as it does a large adsorbed molecule, far too high. The methods' agreement is therefore also counted without it."], "members": [{"member": "at two bonded surface atoms (Ga–H and Sb–H)", "r²SCAN+rVV10": -0.02, "HSE06-D3(BJ)": 0.04, "rev-vdW-DF2": -0.18, "RPBE": -0.33, "ωB97M-V": 0.08}, {"member": "at two top atoms that face each other across a trough (Ga–H and Sb–H)", "r²SCAN+rVV10": -0.36, "HSE06-D3(BJ)": -0.33, "rev-vdW-DF2": -0.47, "RPBE": -0.63, "ωB97M-V": -0.32}], "agreement": {"margin": 0.03, "all methods but RPBE": {"on_each_member's_sign": {"agree": 1, "disagree": 1}, "on_each_pair's_order": {"agree": 1, "disagree": 0}}, "all methods": {"on_each_member's_sign": {"agree": 1, "disagree": 1}, "on_each_pair's_order": {"agree": 1, "disagree": 0}}, "HSE06-D3(BJ) against r²SCAN+rVV10": {"on_each_member's_sign": {"agree": 1, "disagree": 0, "too_close_to_tell": 1}, "on_each_pair's_order": {"agree": 1, "disagree": 0}, "mean_difference": 0.045, "mean_absolute_difference_as_percent_of_the_mean_size": 23.7, "mean_absolute_difference_in_changes_between_members_as_percent_of_their_mean_size": 8.8}, "rev-vdW-DF2 against r²SCAN+rVV10": {"on_each_member's_sign": {"agree": 1, "disagree": 0, "too_close_to_tell": 1}, "on_each_pair's_order": {"agree": 1, "disagree": 0}, "mean_difference": -0.135, "mean_absolute_difference_as_percent_of_the_mean_size": 71.1, "mean_absolute_difference_in_changes_between_members_as_percent_of_their_mean_size": 14.7}, "ωB97M-V against r²SCAN+rVV10": {"on_each_member's_sign": {"agree": 1, "disagree": 0, "too_close_to_tell": 1}, "on_each_pair's_order": {"agree": 1, "disagree": 0}, "mean_difference": 0.07, "mean_absolute_difference_as_percent_of_the_mean_size": 36.8, "mean_absolute_difference_in_changes_between_members_as_percent_of_their_mean_size": 17.6}, "RPBE against r²SCAN+rVV10": {"on_each_member's_sign": {"agree": 1, "disagree": 0, "too_close_to_tell": 1}, "on_each_pair's_order": {"agree": 1, "disagree": 0}, "mean_difference": -0.29, "mean_absolute_difference_as_percent_of_the_mean_size": 152.6, "mean_absolute_difference_in_changes_between_members_as_percent_of_their_mean_size": 11.8}}}]}